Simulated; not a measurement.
{"series": "Wet etching of Si(OH)₃–BH₃⁻, with 3 further water molecules", "what_changes": "the etchant", "about": "These values are gathered from the members' own records, and the series may have further members that aren't given here. A pair of members is compared in the methods that have both. The methods disagree on it if two put it in opposite orders, each by more than any stated margin, and it's otherwise too close to tell if one is within that margin. Signs are counted likewise. A percentage is null where the mean size is within the margin. Agreement between methods doesn't show that they're right.", "quantities": [{"quantity": "the free-energy barrier at 25 °C, in kJ/mol, as the largest rise from the separate reactants, their complex or an intermediate", "methods_and_checks": ["Each cluster is a free molecule, whose name gives the bond that breaks after a dash, or as atoms 1 and 2 of its SMILES, and one step's rate isn't a film's etch rate. The functionals' values are def2-TZVPD single points by PySCF 2.15.1, in SMD water unless another continuum is named, on B3LYP-D4's structures, which a learned potential proposed, and with B3LYP-D4's vibrations. Any CCSD(T) is Psi4 1.11's DLPNO, with MP2's correction to the basis limit and ωB97M-V's solvation. The separate reactants are the cluster alone, and the etchant with its waters, each at 1 mol/L but for water, which is pure. Every method's barrier is along the path whose top is the lowest found by ωB97M-V, though it may start from a minimum beside that path, and every method's highest free energy is on that same path, which needn't be the lowest by the other methods. These calculations missed their check against measurements. ωB97M-V's barriers are 13 kJ/mol (17%) off on average for molecules in water, and order 49 of 53 clearly different pairs rightly, but its differences are about as far off as the measured ones are large. Against films' etch rates it's 27 kJ/mol (30%) off for Si, Ge and their compounds, and 44 (54%) too low for metals' oxides. It orders only 24 of 35 clear pairs of films rightly, and wrongly makes nitride faster than silica in dilute HF, and Ge slower than Si in H₂O₂.", {"for": ["OH⁻"], "about": "Water's own path also runs in such a bath, so a barrier above water's doesn't mean that this etchant slows the step."}, {"for": ["H₂O₂, as an oxidant", "HO₂⁻, as an oxidant", "peracetic acid, as an oxidant"], "about": "In our oxidations by peroxides, ωB97M-V is on average 14 kJ/mol (about 12% of the barrier) above CCSD(T) at 100 highest saddles whose O–O is over 1.7 Å, by up to 49, but on average level with it at 292 shorter ones. So a barrier with a long O–O is probably too high, and its choice between two mechanisms with unlike O–O lengths is unreliable."}, {"for": ["H₂O₂, as an oxidant", "HO₂⁻, as an oxidant", "peracetic acid, as an oxidant"], "about": "The products' complex is the lowest oxidised form that was found, which may lie further steps beyond the last saddle."}], "members": [{"member": "water", "note": "Direct.", "ωB97M-V": 145.5, "PBE0-D3(BJ)": 124.5, "r²SCAN-D4": 111.1, "LC-ωPBE-D3(BJ)": 138.3, "CCSD(T)": 149.5, "ωB97M-V in C-PCM": 137.2}, {"member": "OH⁻", "note": "Dissociative. Its record lists a doubt.", "ωB97M-V": 138.3, "PBE0-D3(BJ)": 125.6, "r²SCAN-D4": 106.6, "LC-ωPBE-D3(BJ)": 138.6, "CCSD(T)": 140.3, "ωB97M-V in C-PCM": 138.4}, {"member": "HF", "note": "Direct.", "ωB97M-V": 78.3, "PBE0-D3(BJ)": 68.6, "r²SCAN-D4": 58.5, "LC-ωPBE-D3(BJ)": 75.2, "CCSD(T)": 79.6, "ωB97M-V in C-PCM": 72.6}, {"member": "F⁻", "note": "Dissociative. Its record lists a doubt.", "ωB97M-V": 153.5, "PBE0-D3(BJ)": 142.3, "r²SCAN-D4": 126.4, "LC-ωPBE-D3(BJ)": 153.7, "CCSD(T)": 157.3, "ωB97M-V in C-PCM": 153.9}, {"member": "HF₂⁻", "note": "Direct. Its record lists a doubt.", "ωB97M-V": 116.1, "PBE0-D3(BJ)": 103.1, "r²SCAN-D4": 85.7, "LC-ωPBE-D3(BJ)": 113.8, "CCSD(T)": 123.4, "ωB97M-V in C-PCM": 117.6}, {"member": "H₂O₂, as an oxidant", "note": "Oxidation in one step. Its record lists a doubt.", "ωB97M-V": 143.2, "PBE0-D3(BJ)": 117.9, "r²SCAN-D4": 71.6, "LC-ωPBE-D3(BJ)": 170.5, "CCSD(T)": 121.1, "ωB97M-V in C-PCM": 134.7}, {"member": "HO₂⁻, as an oxidant", "note": "Oxidation in one step. Its record lists a doubt.", "ωB97M-V": 98.0, "PBE0-D3(BJ)": 89.7, "r²SCAN-D4": 49.5, "LC-ωPBE-D3(BJ)": 123.1, "CCSD(T)": 83.0, "ωB97M-V in C-PCM": 100.7}, {"member": "peracetic acid, as an oxidant", "note": "Oxidation in one step.", "ωB97M-V": 105.6, "PBE0-D3(BJ)": 87.9, "r²SCAN-D4": 46.7, "LC-ωPBE-D3(BJ)": 130.2, "ωB97M-V in C-PCM": 104.3}], "agreement": {"margin": 4.0, "all methods": {"on_each_member's_sign": {"agree": 8, "disagree": 0}, "on_each_pair's_order": {"agree": 18, "disagree": 8, "too_close_to_tell": 2}}, "PBE0-D3(BJ) against ωB97M-V": {"on_each_member's_sign": {"agree": 8, "disagree": 0}, "on_each_pair's_order": {"agree": 24, "disagree": 1, "too_close_to_tell": 3}, "mean_difference": -14.9, "mean_absolute_difference_as_percent_of_the_mean_size": 12.2, "mean_absolute_difference_in_changes_between_members_as_percent_of_their_mean_size": 21.7}, "r²SCAN-D4 against ωB97M-V": {"on_each_member's_sign": {"agree": 8, "disagree": 0}, "on_each_pair's_order": {"agree": 22, "disagree": 4, "too_close_to_tell": 2}, "mean_difference": -40.3, "mean_absolute_difference_as_percent_of_the_mean_size": 32.9, "mean_absolute_difference_in_changes_between_members_as_percent_of_their_mean_size": 64.4}, "LC-ωPBE-D3(BJ) against ωB97M-V": {"on_each_member's_sign": {"agree": 8, "disagree": 0}, "on_each_pair's_order": {"agree": 23, "disagree": 3, "too_close_to_tell": 2}, "mean_difference": 8.11, "mean_absolute_difference_as_percent_of_the_mean_size": 9.2, "mean_absolute_difference_in_changes_between_members_as_percent_of_their_mean_size": 51.5}, "ωB97M-V in C-PCM against ωB97M-V": {"on_each_member's_sign": {"agree": 8, "disagree": 0}, "on_each_pair's_order": {"agree": 24, "disagree": 0, "too_close_to_tell": 4}, "mean_difference": -2.39, "mean_absolute_difference_as_percent_of_the_mean_size": 2.9, "mean_absolute_difference_in_changes_between_members_as_percent_of_their_mean_size": 16.4}, "CCSD(T) against ωB97M-V": {"on_each_member's_sign": {"agree": 7, "disagree": 0}, "on_each_pair's_order": {"agree": 17, "disagree": 1, "too_close_to_tell": 3}, "mean_difference": -2.67, "mean_absolute_difference_as_percent_of_the_mean_size": 6.4, "mean_absolute_difference_in_changes_between_members_as_percent_of_their_mean_size": 37.0}}}, {"quantity": "the path's highest free energy above the separate reactants at 25 °C, in kJ/mol", "methods_and_checks": ["Each cluster is a free molecule, whose name gives the bond that breaks after a dash, or as atoms 1 and 2 of its SMILES, and one step's rate isn't a film's etch rate. The functionals' values are def2-TZVPD single points by PySCF 2.15.1, in SMD water unless another continuum is named, on B3LYP-D4's structures, which a learned potential proposed, and with B3LYP-D4's vibrations. Any CCSD(T) is Psi4 1.11's DLPNO, with MP2's correction to the basis limit and ωB97M-V's solvation. The separate reactants are the cluster alone, and the etchant with its waters, each at 1 mol/L but for water, which is pure. Every method's barrier is along the path whose top is the lowest found by ωB97M-V, though it may start from a minimum beside that path, and every method's highest free energy is on that same path, which needn't be the lowest by the other methods. These calculations missed their check against measurements. ωB97M-V's barriers are 13 kJ/mol (17%) off on average for molecules in water, and order 49 of 53 clearly different pairs rightly, but its differences are about as far off as the measured ones are large. Against films' etch rates it's 27 kJ/mol (30%) off for Si, Ge and their compounds, and 44 (54%) too low for metals' oxides. It orders only 24 of 35 clear pairs of films rightly, and wrongly makes nitride faster than silica in dilute HF, and Ge slower than Si in H₂O₂.", {"for": ["OH⁻"], "about": "Water's own path also runs in such a bath, so a barrier above water's doesn't mean that this etchant slows the step."}, {"for": ["H₂O₂, as an oxidant", "HO₂⁻, as an oxidant", "peracetic acid, as an oxidant"], "about": "In our oxidations by peroxides, ωB97M-V is on average 14 kJ/mol (about 12% of the barrier) above CCSD(T) at 100 highest saddles whose O–O is over 1.7 Å, by up to 49, but on average level with it at 292 shorter ones. So a barrier with a long O–O is probably too high, and its choice between two mechanisms with unlike O–O lengths is unreliable."}, {"for": ["H₂O₂, as an oxidant", "HO₂⁻, as an oxidant", "peracetic acid, as an oxidant"], "about": "The products' complex is the lowest oxidised form that was found, which may lie further steps beyond the last saddle."}], "members": [{"member": "water", "ωB97M-V": 145.5, "PBE0-D3(BJ)": 124.5, "r²SCAN-D4": 111.1, "LC-ωPBE-D3(BJ)": 138.3, "CCSD(T)": 149.5, "ωB97M-V in C-PCM": 137.2}, {"member": "OH⁻", "ωB97M-V": 138.3, "PBE0-D3(BJ)": 125.6, "r²SCAN-D4": 106.6, "LC-ωPBE-D3(BJ)": 138.6, "CCSD(T)": 140.3, "ωB97M-V in C-PCM": 138.4}, {"member": "HF", "ωB97M-V": 78.3, "PBE0-D3(BJ)": 68.6, "r²SCAN-D4": 58.5, "LC-ωPBE-D3(BJ)": 75.2, "CCSD(T)": 79.6, "ωB97M-V in C-PCM": 72.6}, {"member": "F⁻", "ωB97M-V": 153.5, "PBE0-D3(BJ)": 142.3, "r²SCAN-D4": 126.4, "LC-ωPBE-D3(BJ)": 153.7, "CCSD(T)": 157.3, "ωB97M-V in C-PCM": 153.9}, {"member": "HF₂⁻", "ωB97M-V": 116.1, "PBE0-D3(BJ)": 103.1, "r²SCAN-D4": 85.7, "LC-ωPBE-D3(BJ)": 113.8, "CCSD(T)": 123.4, "ωB97M-V in C-PCM": 117.6}, {"member": "H₂O₂, as an oxidant", "ωB97M-V": 143.2, "PBE0-D3(BJ)": 117.9, "r²SCAN-D4": 71.6, "LC-ωPBE-D3(BJ)": 170.5, "CCSD(T)": 121.1, "ωB97M-V in C-PCM": 134.7}, {"member": "HO₂⁻, as an oxidant", "ωB97M-V": 98.0, "PBE0-D3(BJ)": 89.7, "r²SCAN-D4": 49.5, "LC-ωPBE-D3(BJ)": 123.1, "CCSD(T)": 83.0, "ωB97M-V in C-PCM": 100.7}, {"member": "peracetic acid, as an oxidant", "ωB97M-V": 105.6, "PBE0-D3(BJ)": 87.9, "r²SCAN-D4": 46.7, "LC-ωPBE-D3(BJ)": 130.2, "ωB97M-V in C-PCM": 104.3}], "agreement": {"margin": 4.0, "all methods": {"on_each_member's_sign": {"agree": 8, "disagree": 0}, "on_each_pair's_order": {"agree": 18, "disagree": 8, "too_close_to_tell": 2}}, "PBE0-D3(BJ) against ωB97M-V": {"on_each_member's_sign": {"agree": 8, "disagree": 0}, "on_each_pair's_order": {"agree": 24, "disagree": 1, "too_close_to_tell": 3}, "mean_difference": -14.9, "mean_absolute_difference_as_percent_of_the_mean_size": 12.2, "mean_absolute_difference_in_changes_between_members_as_percent_of_their_mean_size": 21.7}, "r²SCAN-D4 against ωB97M-V": {"on_each_member's_sign": {"agree": 8, "disagree": 0}, "on_each_pair's_order": {"agree": 22, "disagree": 4, "too_close_to_tell": 2}, "mean_difference": -40.3, "mean_absolute_difference_as_percent_of_the_mean_size": 32.9, "mean_absolute_difference_in_changes_between_members_as_percent_of_their_mean_size": 64.4}, "LC-ωPBE-D3(BJ) against ωB97M-V": {"on_each_member's_sign": {"agree": 8, "disagree": 0}, "on_each_pair's_order": {"agree": 23, "disagree": 3, "too_close_to_tell": 2}, "mean_difference": 8.11, "mean_absolute_difference_as_percent_of_the_mean_size": 9.2, "mean_absolute_difference_in_changes_between_members_as_percent_of_their_mean_size": 51.5}, "ωB97M-V in C-PCM against ωB97M-V": {"on_each_member's_sign": {"agree": 8, "disagree": 0}, "on_each_pair's_order": {"agree": 24, "disagree": 0, "too_close_to_tell": 4}, "mean_difference": -2.39, "mean_absolute_difference_as_percent_of_the_mean_size": 2.9, "mean_absolute_difference_in_changes_between_members_as_percent_of_their_mean_size": 16.4}, "CCSD(T) against ωB97M-V": {"on_each_member's_sign": {"agree": 7, "disagree": 0}, "on_each_pair's_order": {"agree": 17, "disagree": 1, "too_close_to_tell": 3}, "mean_difference": -2.67, "mean_absolute_difference_as_percent_of_the_mean_size": 6.4, "mean_absolute_difference_in_changes_between_members_as_percent_of_their_mean_size": 37.0}}}, {"quantity": "the free energy of the whole reaction with the neutral reagent, between separate molecules with no explicit water at 25 °C, in kJ/mol", "methods_and_checks": ["Each cluster is a free molecule, whose name gives the bond that breaks after a dash, or as atoms 1 and 2 of its SMILES, and one step's rate isn't a film's etch rate. The functionals' values are def2-TZVPD single points by PySCF 2.15.1, in SMD water unless another continuum is named, on B3LYP-D4's structures, which a learned potential proposed, and with B3LYP-D4's vibrations. Any CCSD(T) is Psi4 1.11's DLPNO, with MP2's correction to the basis limit and ωB97M-V's solvation. The separate reactants are the cluster alone, and the etchant with its waters, each at 1 mol/L but for water, which is pure.", "Against eight measured equilibria, ωB97M-V's net reactions are 28 kJ/mol (109%) too favourable for the four in which HF replaces a borate's OH, and 6 (47%) off on average for the rest.", {"for": ["HF"], "about": "Against the NBS tables (Wagman et al., J. Phys. Chem. Ref. Data 11, Suppl. 2, 1982), ωB97M-V in SMD hydrates a lone HF 14 kJ/mol (43%) too weakly, and a water 4 kJ/mol (16%) too strongly, which by itself makes the side with HF too high."}], "members": [{"member": "water", "ωB97M-V": -109.1, "PBE0-D3(BJ)": -98.5, "r²SCAN-D4": -112.5, "LC-ωPBE-D3(BJ)": -102.6, "CCSD(T)": -108.7, "ωB97M-V in C-PCM": -110.5}, {"member": "HF", "ωB97M-V": -143.2, "PBE0-D3(BJ)": -131.3, "r²SCAN-D4": -148.8, "LC-ωPBE-D3(BJ)": -135.6, "CCSD(T)": -143.8, "ωB97M-V in C-PCM": -142.3}, {"member": "H₂O₂, as an oxidant", "ωB97M-V": -484.8, "PBE0-D3(BJ)": -467.8, "r²SCAN-D4": -479.8, "LC-ωPBE-D3(BJ)": -477.7, "CCSD(T)": -498.4, "ωB97M-V in C-PCM": -484.6}, {"member": "peracetic acid, as an oxidant", "ωB97M-V": -488.2, "PBE0-D3(BJ)": -468.8, "r²SCAN-D4": -473.6, "LC-ωPBE-D3(BJ)": -482.0, "CCSD(T)": -499.0, "ωB97M-V in C-PCM": -486.0}], "agreement": {"margin": 4.0, "all methods": {"on_each_member's_sign": {"agree": 4, "disagree": 0}, "on_each_pair's_order": {"agree": 5, "disagree": 1}}, "PBE0-D3(BJ) against ωB97M-V": {"on_each_member's_sign": {"agree": 4, "disagree": 0}, "on_each_pair's_order": {"agree": 5, "disagree": 0, "too_close_to_tell": 1}, "mean_difference": 14.7, "mean_absolute_difference_as_percent_of_the_mean_size": 4.8, "mean_absolute_difference_in_changes_between_members_as_percent_of_their_mean_size": 2.1}, "r²SCAN-D4 against ωB97M-V": {"on_each_member's_sign": {"agree": 4, "disagree": 0}, "on_each_pair's_order": {"agree": 5, "disagree": 0, "too_close_to_tell": 1}, "mean_difference": 2.65, "mean_absolute_difference_as_percent_of_the_mean_size": 2.3, "mean_absolute_difference_in_changes_between_members_as_percent_of_their_mean_size": 4.7}, "LC-ωPBE-D3(BJ) against ωB97M-V": {"on_each_member's_sign": {"agree": 4, "disagree": 0}, "on_each_pair's_order": {"agree": 5, "disagree": 0, "too_close_to_tell": 1}, "mean_difference": 6.85, "mean_absolute_difference_as_percent_of_the_mean_size": 2.2, "mean_absolute_difference_in_changes_between_members_as_percent_of_their_mean_size": 0.3}, "CCSD(T) against ωB97M-V": {"on_each_member's_sign": {"agree": 4, "disagree": 0}, "on_each_pair's_order": {"agree": 5, "disagree": 0, "too_close_to_tell": 1}, "mean_difference": -6.15, "mean_absolute_difference_as_percent_of_the_mean_size": 2.1, "mean_absolute_difference_in_changes_between_members_as_percent_of_their_mean_size": 3.5}, "ωB97M-V in C-PCM against ωB97M-V": {"on_each_member's_sign": {"agree": 4, "disagree": 0}, "on_each_pair's_order": {"agree": 5, "disagree": 0, "too_close_to_tell": 1}, "mean_difference": 0.475, "mean_absolute_difference_as_percent_of_the_mean_size": 0.4, "mean_absolute_difference_in_changes_between_members_as_percent_of_their_mean_size": 0.8}}}]}